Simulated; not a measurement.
{"formula": "Y2Mo4O15", "space_group": "P2_1/c", "property": "barrier to an ion's migration", "of": {"ion": "Y", "charge": 3, "mechanism": "vacancy", "path": "the easiest"}, "method": {"name": "HSE06 in a supercell, on paths from nudged elastic bands in the learned potential PET-MAD", "program": "The DFT code, with UPET 0.3.1 and ASE 3.30 for the paths", "known_error": "In our tests on 21 barriers of charged defects in insulators, nearly all of them vacancies, HSE06 missed the measured one by 0.16 eV on average and was too low in 17, where r²SCAN missed by 0.13 eV; none of those had a charge of over 2, for which supercells err more; the highest of those barriers is about 2.7 eV."}, "notes": ["The barrier is the least energy, above the lowest form of one isolated vacancy, at which the hops that were found join into an endless path. The energy to make the vacancy, its binding to other defects, and zero-point motion are left out.", "The supercell has 84 atoms and repeats every 11.0 Å, with the crystal's lattice held. The vacancy is made by removing Y³⁺, against a uniform background charge, so no polaron goes with it. A real vacancy may take a lower charge than that. The lattice is r²SCAN's, and HSE06's own could give another barrier. The potential has no notion of charge, so its own energies may be those of another charge.", "The potential's own figures come from structures that the learned potential PET-MAD relaxed and DFT didn't. The potential was trained on r²SCAN, and has no notion of charge.", "HSE06 samples the supercell's whole zone with one special k-point.", "The limiting hop is that of DFT's path, and needn't be the one that sets the potential's own barrier.", "The search follows a limited number of forms and hops, and can miss a lower path.", "Fixed settings of the search for hops, unless a run says otherwise: BFGS relaxes the defect's forms to 0.015 eV/Å or for 150 steps, whichever comes first. Each hop is first relaxed halfway along, in up to 5 of the roomiest ways past the atoms in between. Only hops that may bear on a barrier, and a few more, get a band, by one of those ways. Another way gets one only if its middle lies below that band's top, so a lower way can be missed. A band starts with 5 to 9 images between its ends, and has springs of 1 eV/Å² and the improved tangent. FIRE moves it to 0.3 eV/Å or for 25 steps, and then, with its top image climbing and looser limits for the others, to 0.04 eV/Å or for 80 steps. A band that passes a resting place is split there. A top image that hasn't settled is then moved on its own, by BFGS. A hop is given up if its ends relax to other places, if over 0.12 eV/Å is left on its top image, or if an atom jumps over 2.2 Å between images. In a larger cell BFGS relaxes each form and saddle to 0.01 eV/Å or for 110 steps, with a saddle kept from moving along its unstable mode, or along its band if none is found. It counts as lost there if its fastest atom's distance to one of its 4 nearest neighbours changes by over 0.3 Å. Any band still running 120 minutes into the search is stopped, and so is any relaxation at 180 minutes.", "Fixed settings of the denser bands in PET-MAD: up to 12 hops that still have no saddle, and may decide the easiest path or the barrier that was asked for, get such bands from two starts, and keep the lower. Those have 7 to 35 images between their ends, whatever number the run has set, and springs of 5 eV/Å². FIRE moves them whole for up to 250 steps, and only then do their top images climb, by BFGS. They are given up 220 minutes into the search, and in this potential the search's other two limits on time are 180 minutes longer than usual.", "Fixed settings of DFT's correction of a hop: it takes up to 10 quasi-Newton steps, which start from the potential's force constants and move no atom over 0.2 Å. They end once the next is predicted to change the energy by under 0.02 eV, or 0.06 after the last that is allowed, and that change is added. A saddle whose first forces reach 0.15 eV/Å (rms) is also tested by a step off it, if any step is left. HSE06 takes its own such steps after the semilocal functional's, from that one's geometry and force constants wherever it has settled the cell.", "The remaining notes are on the crystal's structure and ground state.", "In a wide-gap oxide of Ti, V, Nb, Ta, Mo or W, the gap in r²SCAN is typically 0 to 15% below the measured edge of absorption, by our tests."], "caution": "Some of these results are doubtful; see the notes after them.", "structure": {"cell": {"a": 6.818, "b": 9.605, "c": 10.587, "beta": 105.27}, "sites": [["Y", "4e", 0.2892, 0.0231, 0.7246], ["Mo", "4e", 0.1196, 0.0962, 0.1551], ["Mo", "4e", 0.4195, 0.7435, 0.9893], ["O", "2a", 0, 0, 0], ["O", "4e", 0.0523, 0.0292, 0.2914], ["O", "4e", 0.1108, 0.2227, 0.6461], ["O", "4e", 0.2557, 0.6352, 0.3843], ["O", "4e", 0.2814, 0.6529, 0.0821], ["O", "4e", 0.3767, 0.0567, 0.1812], ["O", "4e", 0.3802, 0.168, 0.9006], ["O", "4e", 0.4791, 0.1266, 0.6039]], "relaxed_in": "r²SCAN", "starting_structure": "a measured one from the Crystallography Open Database"}, "values": {"barrier_eV": 2.71, "hops_calculated_in_DFT": [{"between": "two Y sites", "length_Å": 5.8, "saddle_above_the_lowest_form_eV": 2.71}, {"between": "two Y sites", "length_Å": 5.55, "saddle_above_the_lowest_form_eV": 2.91}], "neighbours_of_the_moving_ion": {"at_the_limiting_saddle": "6 O at 2.21 to 2.28 Å and 2 Mo at 3.03 Å", "nearest_other_atom_there": "O at 3.44 Å", "nearest_O_there_had_they_not_moved": "1.97 to 2.36 Å", "nearest_O_when_it_is_on_its_lattice_site": "7 at 2.26 to 2.36 Å"}, "by_the_learned_potential_alone": {"barrier_without_size_correction_eV": 2.83, "energies_along_the_limiting_hop_without_size_correction_eV": [0.01, 0.24, 1.57, 2.88, 2.75, 2.77, 2.83, 2.88, 2.9, 2.84, 2.86, 1.53, 0.24, 0.0], "limiting_hop_bows_by_Å": 0.4}}, "ground_state": {"method": "r²SCAN", "program": "dft", "energy_above_hull_meV_per_atom": 0, "magnetic_order": "none"}, "notes_on_the_results": {"notes": ["In the semilocal functional, the barrier in all three directions came out 0.31 eV below that of the easiest path, which can't be so. The two calculations each had a search of their own, and differ in their size corrections or in the hops that they took to DFT, so both are that unsure. HSE06's barrier rests on the search for the easiest path, and may be as unsure.", "The path also needs 1 other kind of hop, with a lower saddle, which this calculation left to the potential.", "The barrier isn't corrected for the strain between the defect and its periodic copies, which is often worth 0.1 eV. The potential's correction, from a cell of 252 atoms (14.3 Å), wasn't applied, since not every form and saddle could be followed into that cell. With the larger cell's energies, the potential's own barrier would go from 2.83 to 2.53 eV. No elastic band was run there, and its forms and saddles were only relaxed again, so one of them may have turned into another. By a sum over point charges, the charge's interaction with its copies makes the barrier too high by about 5.9 eV divided by the static permittivity, which wasn't calculated.", "In the potential, and before any correction for the cell's size, the limiting hop has a resting place on the way, 0.15 eV below the saddle.", "For comparison, r²SCAN by the DFT code puts the limiting saddle 2.76 eV above the same form of the vacancy, in the same supercell, where HSE06 has 2.71.", "On the vacancy as r²SCAN had relaxed it, HSE06 found forces of 0.61 eV/Å (rms), and took 1 step, which moved atoms by up to 0.08 Å. On the saddle as r²SCAN had relaxed it, HSE06 found forces of 0.62 eV/Å (rms), and took 2 steps, which moved atoms by up to 0.07 Å.", "Of 9 candidate hops, the potential has a finished band for 6. With no correction for the cell's size, it has the limiting hop's top at 2.90 eV. The lowest hops that this calculation left to the potential are one of 5.34 Å, with its top at 1.28 eV; one of 6.19 Å, at 3.74 eV; one of 6.33 Å, at 3.74 eV. Those with no finished band include one of 6.82 Å along a, whose roughly relaxed middle lies at 3.93 eV.", "HSE06's barrier was sought only for the easiest path. In the semilocal functional, the easiest path takes 2.76 eV, and joining hops into one network in all three directions takes 2.45 eV with a size correction, by a calculation that rests partly on structures which only the potential relaxed.", "In the supercell the potential has 2.90 eV for the saddle that limits its own easiest path, and on the same structures, with no atom moved, a second potential, PET-OMat, has 2.50 eV."]}, "run_times": {"this_property": ["HSE06 single point, 11 runs: from 24 s (42 atoms, 4 k-points) to 70 s (83 atoms, 1 k-point, charged cell) on 16 vCPUs (AMD EPYC), summing to 11 min.", "r²SCAN single point, 8 runs: from 12 s (42 atoms, 4 k-points) to 29 s (83 atoms, 1 k-point, charged cell) on 4 vCPUs, summing to 3.3 min.", "The learned potential PET-MAD, relaxations and nudged elastic bands for a vacancy's hops, then single points of the smaller cell in PET-OMat (83 atoms, at least 6 paths, minima and saddles relaxed again with 251 atoms): 96 min on 16 vCPUs (AMD EPYC).", "The learned potential PET-MAD, finite-difference Hessian to precondition DFT's steps, 3 runs (83 atoms): 50 to 54 s each on 4 vCPUs (Intel Xeon), summing to 2.6 min.", "Together these used 29 vCPU-hours."]}}